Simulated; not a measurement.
{"formula": "CsSiF5", "space_group": "Imm2", "property": "electric field gradients and quadrupole couplings", "method": {"name": "r²SCAN", "program": "dft", "known_error": "In our tests on 74 crystals, 83 quadrupole couplings of various elements lay typically 10% from the measured ones, and within 25% four times in five, though small ones can be far off."}, "notes": ["The gradients are for atoms at rest. Vzz is the tensor's principal value of largest size. A coupling is the size of eQVzz/h, for the isotope's tabulated quadrupole moment Q (Stone, IAEA, INDC(NDS)-0833, 2021). A site's number counts its element's sites in the structure's order.", "The remaining notes are on the crystal's structure and ground state.", "The gap of a halide in r²SCAN is typically 25 to 35% too narrow, by our tests."], "caution": "Some of these results are doubtful; see the notes after them.", "structure": {"cell": {"a": 6.582, "b": 9.123, "c": 5.145}, "sites": [["Cs", "2a", 0, 0, 0], ["Si", "2b", 0, 0.5, 0.1037], ["F", "2b", 0, 0.5, 0.418], ["F", "4c", 0.2738, 0, 0.4747], ["F", "4d", 0, 0.3182, 0.0902]], "relaxed_in": "r²SCAN", "starting_structure": "a calculated one from the Alexandria database"}, "values": {"sites": {"Cs": {"Vzz_1e21_V_per_m2": -4.5, "asymmetry": 0.52, "Vzz_axis": "along b (towards a neighbouring F)", "isotope": "133Cs", "quadrupole_coupling_size_MHz": 0.373, "highest_NQR_line_MHz": 0.078}, "Si": {"Vzz_1e21_V_per_m2": 2.11, "asymmetry": 0.88}, "F1": {"Vzz_1e21_V_per_m2": 11.3, "asymmetry": 0.62}, "F2": {"Vzz_1e21_V_per_m2": 11.9, "asymmetry": 0.69}, "F3": {"Vzz_1e21_V_per_m2": 11.9, "asymmetry": 0.15}}}, "ground_state": {"method": "r²SCAN", "program": "dft", "energy_above_hull_meV_per_atom": 51, "magnetic_order": "none"}, "notes_on_the_results": {"notes": ["Where the asymmetry is near 1, Vzz's sign and axis say little."]}, "run_times": {"this_property": ["r²SCAN single point with electric field gradients (7 atoms, 256 k-points): 11 s on 4 vCPUs (Intel Xeon)."]}}